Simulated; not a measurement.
{"property": "binding of a point defect to a dislocation", "host": "SiC", "host_structure": "zinc-blende", "dislocation": "90° Shockley partial", "burgers_vector": "1/6⟨112⟩, 1.78 Å long", "line": "⟨110⟩", "glide_plane": "{111}", "core": "C core", "form": "glide set, with the double-period reconstruction", "defect": "interstitial B", "series": ["Interstitials at the 90° Shockley partial (C core; double period) in 3C-SiC, by defect", "Interstitial B at the dislocations of 3C-SiC, by dislocation"], "definition": "The defect's energy in the perfect crystal less that at its best place found at the core, each over the same cell without it, so that a positive value means attraction. The defect is defined by the atoms added and removed, and may take any shape. The main value has the Fermi level at the middle of each method's own gap, and on each side the charge that HSE06 makes stable there, among those found. The cores' own bands keep their filling.", "cell": "A periodic cell of 576 atoms, 12.3 Å long along the line, has two straight dislocations of opposite sign, joined by a ribbon of intrinsic stacking fault. Each lies 15 Å from the nearest other, and the cell was strained to cancel its mean stress, except along the line. The two cores are chemically unlike. One dislocation takes the defect.", "method": "Plane-wave PAW DFT in our DFT code, at 0 K, with no vibrations or spin–orbit coupling. Every run has a cutoff of 330 eV (the middle of its fade, and below the program's default for many elements) and Gaussian smearing of 0.01 eV. r²SCAN relaxed the structures, at its own lattice. The values in HSE06 and a dielectric-dependent r²SCAN hybrid (15.3% exact exchange, which is 1/ε∞ in r²SCAN) are single points on those. Each supercell's energy follows our DFT code's search for lower electronic states, magnetic ones included. The reference is a perfect supercell of 576 atoms with the same length along the line. Forces are under 0.02 eV/Å, at the k-point (¼, ¼, ¼). Charged cells have Kumagai and Oba's correction, with r²SCAN's static permittivity (a mean of 9.8), and the two cells are aligned by the potential at the atoms farthest from the cores. A charge counts only where our own test finds its carriers bound to the defect, and not spread through the cell or along a core. A carrier that only a hybrid's own relaxation would trap is missed.", "search": "At the core the learned potential PET-MAD made 96 relaxations, from unlike hollows and other places and from random leaps. At each charge of the main search another learned potential relaxed 76 starts. In 104 more in all, the interstitial had changed places with a near atom. DFT relaxed 17 structures: the lowest of those, and at other charges its own lowest and some with a bond opened. The perfect crystal was searched likewise, with 14 in DFT.", "known_errors": "This kind of calculation missed its small check against measurements. In Si, r²SCAN binds neutral O 44% and neutral B 90% more strongly than measured, and neutral Au 53% more weakly, though measurements average over sites. A weaker check of sites, mostly against images of nitride alloys, passed with 9 of 10: in eight cases in GaN, AlN and diamond (four from one experiment) r²SCAN puts the solute on the observed side of the core, as its size alone would, and in GaN it picks the dislocation that gathers more Al, but not the one that gathers more Mg. Binding energies in other hosts, and the charge levels, are unchecked. In 15 repeats, a cell with 1.8 times the atoms changed r²SCAN's binding by 0.025 eV (3%) on average, and by up to 0.08 eV (20%) for a charged dopant in GaAs. In 5, a longer line changed it by 0.016 eV (1%) on average. In 29 random cases, two searches from different seeds, one twice as wide and neither with exchanges of atoms, gave main values within 0.05 eV in 25. For a vacancy and an interstitial in SiC they differed by 0.6 and 0.7 eV (19 and 66%). In 6 cases the energy at some charge differed by over 0.1 eV, so the other charges and the levels are less sure. On 67 bindings in 14 semiconductors, r²SCAN in VASP differed by 0.024 eV (2%) on average, and at most by 0.18 eV (43%), for Cu in InP. That leaves out five in which VASP ended in another spin state, and those in which it gave no value. In 58 tests of r²SCAN, PBEsol and RPBE on small cells, these settings gave forces within 0.5% of those at 600 eV with the default cores.", "charge": {"at_the_core": 1, "in_the_perfect_crystal": 3}, "binding_energy_eV": {"r²SCAN": 4.67, "HSE06": 4.2, "dielectric-dependent r²SCAN hybrid": 4.64}, "agreement": "All find attraction. They span 0.47 eV, or 10% of their mean size.", "by_charge": {"+3": {"r²SCAN at the core": "leaves holes in a band", "r²SCAN in the perfect crystal": "4 C at 1.74–1.75 Å, 0.0 μB"}, "+2": {"r²SCAN at the core": "not calculated", "r²SCAN in the perfect crystal": "3 C + 3 Si at 1.65–2.05 Å, 1.0 μB"}, "+1": {"r²SCAN at the core": "2 C at 1.40 Å, 0.0 μB", "r²SCAN in the perfect crystal": "3 C + 3 Si at 1.69–1.98 Å, 0.0 μB", "binding_eV": {"r²SCAN": 5.05, "HSE06": 4.94}}, "0": {"r²SCAN at the core": "3 C at 1.48–1.64 Å, 1.0 μB", "r²SCAN in the perfect crystal": "1 C + 1 Si at 1.37–1.78 Å, 1.0 μB, and metastable, as freeing carriers to a band gains 0.29 eV"}, "−1": {"r²SCAN at the core": "3 C at 1.48–1.60 Å, 0.0 μB", "r²SCAN in the perfect crystal": "1 C + 1 Si at 1.38–1.78 Å, 0.0 μB, and metastable, as freeing carriers to a band gains 0.56 eV"}, "−3": {"r²SCAN at the core": "not calculated", "r²SCAN in the perfect crystal": "leaves electrons in a band"}}, "charge_levels": {"about": "Transitions between the charges that count, in eV above the perfect crystal's valence edge, so with no shallow, hydrogen-like ones. HSE06 has only the charges that r²SCAN makes stable in or near its gap, at the core or in the crystal. The core's are given only within the window in which the clean core stays neutral, as judged by the clean array's bands and by opening a bond to trap two carriers.", "r²SCAN": {"crystal's_gap": 1.72, "in_the_perfect_crystal": {"+3/+2": 0.91, "+2/+1": 1.19}, "window": [0.52, 1.72], "at_the_core": {"+1/−1": 1.18}, "binding_eV_with_the_Fermi_level_at_the_window's_ends": [3.99, 6.14]}, "HSE06": {"crystal's_gap": 2.23, "in_the_perfect_crystal": {"+3/+2": 1.39, "+2/+1": 1.58}, "window": [0.55, 2.23], "at_the_core": {"+1/−1": 1.64}, "binding_eV_with_the_Fermi_level_at_the_window's_ends": [3.08, 6.11]}}, "by_place": {"about": "r²SCAN's binding at each unlike place that it relaxed, with the charge +1 there and in the perfect crystal. It leaves out 2 where the defect didn't hold that charge or the other dislocation changed, which may be lower.", "columns": ["x from the core's middle (Å)", "y", "the clean site's volume (% over the crystal's)", "nearest atoms", "binding (eV)"], "rows": [[1.3, 0.0, -1.4, "2 C at 1.40 Å", 5.05], [-1.2, 0.0, -1.6, "2 C at 1.40 Å", 5.03], [1.4, 0.0, 0.3, "2 C at 1.39–1.40 Å", 4.38]]}, "structures_in_r²SCAN": {"about": "Of the main states. Atoms are given in Å from the guest, with z along the line, and at the core y normal to {111}. The crystal's nearest neighbours are 1.89 Å apart. An interstitial's clean site is the six nearest atoms of the clean cell. A Löwdin charge depends on its basis, and suits only a comparison of the two places.", "clean_core": {"period_ang": 6.16, "in_6.16_ang_of_line": {"rings_of_3_4_5_or_7_atoms": {"5": 4, "7": 8}, "atoms_without_their_four_usual_neighbours": {"C bonded to 1 C and 3 Si": 4}}, "shortest_and_longest_bonds_ang": {"Si–C": [1.82, 2.01], "C–C": [1.68, 1.69]}, "least_and_greatest_bond_angle_deg": [92, 136]}, "at_the_core": {"ang_from_the_core's_middle": 1.3, "side": "level with its middle", "clean_site's_Voronoi_volume_percent_over_the_crystal's": -1.4, "electron's_potential_energy_at_the_clean_site_over_the_far_atoms'_eV": -0.26, "nearest_atoms": "2 C at 1.40 Å", "host_atoms_that_moved_over_0.3_bonds": 1, "Lowdin_charge_e": 0.21, "moment_added_to_the_cell_muB": 0.0, "charge_correction_eV": 0.1, "atoms": ["B 0.00 0.00 0.00", "C 1.30 -0.04 0.51", "C -1.18 -0.11 -0.76", "Si -1.97 0.69 0.83", "Si 1.95 0.72 -1.14", "Si 1.32 -1.96 0.54", "Si -1.30 -1.98 -0.95", "C -0.44 -2.51 0.62", "Si -0.81 0.70 -2.41", "C 1.00 0.05 -2.61", "C -1.33 2.50 0.59", "Si 1.92 0.71 2.08", "C 1.58 2.57 -1.03", "Si 0.59 3.13 0.53", "Si -1.36 -1.93 2.21", "C -1.89 -0.09 2.66"]}, "in_the_perfect_crystal": {"nearest_atoms": "4 C at 1.74–1.75 Å", "host_atoms_that_moved_over_0.3_bonds": 0, "Lowdin_charge_e": 0.2, "moment_added_to_the_cell_muB": 0.0, "charge_correction_eV": 0.86, "atoms": ["B 0.00 0.00 0.00", "C 1.64 0.58 0.00", "C 0.00 -1.74 0.00", "C -0.83 0.58 1.42", "C -0.83 0.58 -1.43", "Si 1.88 -1.33 0.00", "Si 0.94 1.33 1.63", "Si -0.95 -1.33 1.63", "Si 0.94 1.33 -1.63", "Si -0.95 -1.33 -1.63", "Si -1.89 1.33 0.00"]}}, "run_times": ["r²SCAN relaxation of the host alone in the dipole's cell, with a search for lower electronic states, in our DFT code (576 atoms): 19 s on one H100.", "a search of a defect's sites and shapes, with the learned potential PET-MAD, 2 runs (576 atoms): 514 to 678 s each on 16 vCPUs (AMD EPYC).", "r²SCAN relaxation of the defect in the dipole's cell, with a search for lower electronic states, in our DFT code, 17 runs (577 atoms): 18 to 59 s each on one H100.", "relaxations with a learned potential, and not DFT, 17 runs (577 atoms): 8 to 30 s each on one shared H100.", "r²SCAN relaxation of the host after the guest has left, in the dipole's cell, with a search for lower electronic states, in our DFT code, 5 runs (576 atoms): 19 to 20 s each on one H100.", "HSE06 single point of the defect in the dipole's cell, with a search for lower electronic states, in our DFT code, 2 runs (577 atoms): 30 to 31 s each on one H100.", "HSE06 single point of the host alone in the dipole's cell, with a search for lower electronic states, in our DFT code (576 atoms): 29 s on one H100.", "r²SCAN relaxation of carriers that the clean core traps, in the dipole's cell, with a search for lower electronic states, in our DFT code, 2 runs (576 atoms): 24 to 63 s each on one H100.", "dielectric-dependent r²SCAN hybrid single point of the defect in the dipole's cell, with a search for lower electronic states, in our DFT code (577 atoms): 39 s on one H100.", "dielectric-dependent r²SCAN hybrid single point of the host alone in the dipole's cell, with a search for lower electronic states, in our DFT code (576 atoms): 43 s on one H100.", "r²SCAN relaxation of the host alone in the perfect supercell, with a search for lower electronic states, in our DFT code (576 atoms): 245 s on 16 vCPUs (AMD EPYC).", "r²SCAN relaxation of the defect in the perfect supercell, with a search for lower electronic states, in our DFT code, 14 runs (577 atoms): 18 to 35 s each on one H100.", "HSE06 single point of the defect in the perfect supercell, with a search for lower electronic states, in our DFT code, 4 runs (577 atoms): 29 to 54 s each on one H100.", "HSE06 single point of the host alone in the perfect supercell, with a search for lower electronic states, in our DFT code (576 atoms): 29 s on one H200.", "dielectric-dependent r²SCAN hybrid single point of the defect in the perfect supercell, with a search for lower electronic states, in our DFT code (577 atoms): 39 s on one H100.", "dielectric-dependent r²SCAN hybrid single point of the host alone in the perfect supercell, with a search for lower electronic states, in our DFT code (576 atoms): 36 s on one H200."]}